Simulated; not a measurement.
{"step": "Hf(N(CH3)2)3Cp(NH)* + H* → Hf(N(CH3)2)2Cp(NH)* + HN(CH3)2*", "abbreviations": {"Cp": "cyclopentadienyl, C5H5"}, "face": "HfN(100)", "about": "Part of a network of reactions for the thermal atomic layer deposition of HfN on itself. The slab was cut from the crystal at rev-vdW-DF2's lattice (a = 4.529 Å), and is 6.9 Å thick, with its lowest 50% of atoms held and Hf and N outermost. In rev-vdW-DF2 it had the lowest surface energy of 6 endings with the film's own formula, of 6 low-index faces that aren't polar, each in its smallest cell. In rev-vdW-DF2's tests of this slab with Cl, CO and an adatom, a finer k-mesh than the energies' moved an energy of adsorption by up to 0.02 eV (1.1%), a wider cell (where the site was the same) by 0.01 eV (0.6%), and more held layers by 0.07 eV (3.0%), where the percentages are of those energies' mean size. Its low work function can bring the program's warning of density in the vacuum, but 7.5 Å more vacuum moved the energies of NH₃, NH₂ and Br by at most 0.001 eV (0.1% of their binding). Vibrations are taken on a rigid slab, so by the reduced mass the stretch of a bond to one of its N, other than H's, can be a quarter or more too low.", "method": "Plane-wave PAW DFT in our DFT code. rev-vdW-DF2 made the structures and vibrations, from starts that learned potentials proposed, and r²SCAN+rVV10, optB88-vdW and RPBE are single points on those structures. optB88-vdW is close kin to rev-vdW-DF2, so their agreement shows little, and RPBE has no dispersion, so it binds large fragments too weakly. A star marks what is adsorbed. Each fragment is alone in its cell on a clean face, where a film that grows is crowded and rough. Energies are electronic, with no zero-point energy unless they say so. The slab is Hf60N60, with its lowest 60 atoms held, in a cell of 1.54 nm² by 25 Å, with a dipole correction. Its k-mesh is 2×2 shifted for structures and 3×3 shifted for energies, which are extrapolated from a Gaussian smearing of 0.2 eV. Each energy had a search for lower electronic states. rev-vdW-DF2's also tested for a magnet, and the other methods have spin only where it found one. Wavenumbers are with the slab held still, so by the reduced mass the stretch of a bond to one of its atoms is too low, by up to about half where that atom is much the lighter. Reactants and products are each at their lowest found, and apart, from runs that aren't among those timed here. Atoms count as bonded within 1.22 times the sum of their covalent radii plus 0.1 Å, and hollows of different stacking aren't told apart.", "search": "The learned potential PET-MAD began 18 scans and 40 guesses with the bonds half made, and refined the lowest, which it also tried at 24 other places. Another learned potential climbed from 32 copies of the lowest tops. DFT tried 1 of the lowest paths, and a lower one may exist. Moves between sites and conformers are taken to be faster than the step. One calculator jumped between all these structures, which is the likely cause of any warning on its trajectory's energy.", "known_errors": ["Against 15 barriers of small molecules on Ru, Rh, Ir and NiAl, derived from measurements (three are those of functionals that match molecular beams, one of them RPBE), the mean absolute error was 0.41 eV (46% of the mean size) in rev-vdW-DF2, 0.50 (55%) in r²SCAN+rVV10, 0.35 (39%) in optB88-vdW and 0.16 (18%) in RPBE. On average rev-vdW-DF2 put the 7 from the gas 0.56 eV (77%) too low, the 5 splittings on the surface 0.29 eV (31%) too low and the 3 recombinations 0.28 eV (22%) too high. In rev-vdW-DF2, 29 differences between them of over 0.2 eV (0.87 on average) were 58% off, and 86% had the right sign. So rev-vdW-DF2 missed our pass mark (0.2 eV and 25%, with differences under 50% off and 85% right in sign). RPBE met it. Trends between faces are barely tested. No measured case had a halogen, a precursor or a large ligand, or was on Mo or a silicide.", "In all 26 whole reactions that were checked against tabulated enthalpies (of metal halides, carbonyls and RuO₄), all four methods put the way from the gaseous precursor to the film too far uphill, by a mean 1.6 to 1.9 eV a molecule (47% to 57% of the mean size). Their spread doesn't show this error, and how it's shared among the steps is unknown.", "A random 162 steps were searched again on PET-MAD alone, about three times as hard and from another seed. In rev-vdW-DF2 its top was over 0.1 eV lower (about 14% of a typical barrier) in 24, and that much higher in 11. Only 10 of the lower ones were converged saddles that lead to the products, and those were at most 0.5 eV lower.", "As a test of the program alone, VASP made r²SCAN+rVV10 single points on the same structures for 1099 steps of smaller fragments without spin. Its barriers differed from our DFT code's by a mean 0.004 eV (0.6% of their mean size), and by at most 0.03."], "outcome": "On the lowest proposed path DFT couldn't converge this step's saddle, so the barrier is only an estimate, which may be too high or too low. The top is no stationary point: DFT relaxed it with its reacting coordinates held where PET-MAD's path was highest, and with springs on any other bond within the adsorbate that was about to part. ", "reaction_energy_eV": {"rev-vdW-DF2": 0.09, "r²SCAN+rVV10": 0.35, "optB88-vdW": 0.25, "RPBE": -0.19, "range": "0.54 eV, 245% of their mean size (0.26 eV without RPBE)", "signs": "differ, but only by RPBE's"}, "in_rev-vdW-DF2": {"apart": {"Hf(N(CH3)2)3Cp(NH)*": "Hf to 4 Hf and 1 N; N to 1 Hf (×4)", "H*": "H to 1 Hf", "Hf(N(CH3)2)2Cp(NH)*": "Hf to 4 Hf and 1 N; N to 1 Hf (×3)", "HN(CH3)2*": "N to 1 Hf"}, "at_the_top": {"bonds_to_the_slab_Å": {"Hf1–N(s)": [2.35], "Hf1–Hf(s)": [3.28, 3.48, 3.49, 3.54], "N6–Hf(s)": [2.28], "N15–Hf(s)": [2.36], "N24–Hf(s)": [2.29], "N39–Hf(s)": [2.12], "H41–N(s)": [1.18], "H41–Hf(s)": [2.14]}, "own_bonds_Å": {"Hf1–N6": 2.48, "C2–N6": 1.47, "N6–C7": 1.47, "C11–N15": 1.46, "N15–C16": 1.46, "Hf1–N24": 2.45, "C20–N24": 1.47, "N24–C25": 1.47, "Hf1–C29": 2.61, "Hf1–C31": 2.6, "C29–C31": 1.41, "Hf1–C33": 2.6, "C31–C33": 1.41, "Hf1–C35": 2.59, "C33–C35": 1.42, "Hf1–C37": 2.61, "C29–C37": 1.41, "C35–C37": 1.42, "Hf1–N39": 1.99}, "bader_charge_e": -1.11, "bader_charges_e": {"Hf1": 2.17, "C2": 0.29, "N6": -1.18, "C7": 0.31, "C11": 0.31, "N15": -1.15, "C16": 0.31, "C20": 0.31, "N24": -1.18, "C25": 0.29, "C29": -0.13, "C31": -0.13, "C33": -0.14, "C35": -0.17, "C37": -0.13, "N39": -1.38}, "work_function_eV": {"clean": 2.87, "with_it": 2.77}, "d_band_centre_of_the_bonded_atoms_when_clean_eV": 1.44, "largest_move_of_a_slab_atom_Å": 0.27, "wavenumbers_cm-1": "517i 25 59 63 85 95 102 107 117 131 137 140 176 186 193 199 215 218 226 237 242 245 259 262 266 269 312 322 330 333 358 370 427 441 488 489 500 520 554 589 596 614 656 732 774 789 795 836 839 880 886 894 896 903 1008 1009 1012 1013 1018 1045 1053 1054 1056 1064 1086 1088 1103 1104 1106 1112 1144 1170 1187 1189 1193 1251 1349 1351 1362 1374 1377 1381 1382 1392 1407 1408 1415 1418 1421 1433 1438 1440 1447 1449 1457 1464 1469 1479 1503 2671 2683 2791 2793 2821 2828 2872 2876 2880 2883 2886 2892 2911 2916 3045 3045 3096 3104 3135 3151 3156 3178 3185 3421"}}, "notes": ["Whatever has over nine atoms other than H is in a wider cell than the rest. Each energy is taken against its own cell's clean slab."], "run_times": ["a search for a fragment's poses with the learned potential PET-MAD (160 atoms): 2,202 s on 16 vCPUs (Intel Xeon).", "a search for a step's saddles with the learned potential PET-MAD (161 atoms): 3,791 s on 16 vCPUs (AMD EPYC).", "rev-vdW-DF2 search for a saddle and its ends in our DFT code, with the learned potential PET-MAD choosing the steps, 2 runs (161 atoms): 1,949 to 9,804 s each on 16 vCPUs (AMD EPYC).", "rev-vdW-DF2 relaxation of a slab in our DFT code (120 atoms): 125 s on 16 vCPUs (AMD EPYC).", "a run of our DFT code that needed more memory, 2 runs (120 to 161 atoms): 256 to 1,107 s each on 16 vCPUs (AMD EPYC, Intel Xeon).", "rev-vdW-DF2 single point on a slab in our DFT code, with a search for lower electronic states, 2 runs (120 to 161 atoms): 928 to 1,069 s each on 32 vCPUs (AMD EPYC, Intel Xeon).", "r²SCAN+rVV10 single point on a slab in our DFT code, with a search for lower electronic states, 2 runs (120 to 161 atoms): 563 to 899 s each on 16 vCPUs (AMD EPYC, Intel Xeon).", "optB88-vdW single point on a slab in our DFT code, with a search for lower electronic states, 2 runs (120 to 161 atoms): 219 to 230 s each on 16 vCPUs (AMD EPYC, Intel Xeon).", "RPBE single point on a slab in our DFT code, with a search for lower electronic states, 2 runs (120 to 161 atoms): 162 to 187 s each on 16 vCPUs (AMD EPYC).", "rev-vdW-DF2 single point on a slab in our DFT code, with a search for lower electronic states (120 atoms): 70 s on 16 vCPUs (AMD EPYC).", "searches for saddles and their ends with a learned potential, and not DFT (161 atoms): 28 s on one shared H100.", "rev-vdW-DF2 force constants of an adsorbate by finite differences in our DFT code, 7 runs (161 atoms): 1,497 to 2,014 s each on 16 vCPUs (AMD EPYC, Intel Xeon)."]}